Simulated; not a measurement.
{"formula": "Sr2SmCu2NbO8", "space_group": "I4/mcm", "property": "relaxed structure and formation energy", "method": {"name": "r²SCAN", "program": "our DFT code", "known_error": "On compounds of trivalent lanthanides with 4f in the core in our tests, it missed measured volumes by 1.5% and five formation enthalpies by 0.1 eV per atom on average. Its competing phases and elements may have used any of our builds. Put on one zero, their energies agreed within 0.13 meV per atom in nine of ten, but about one magnetic run in fifty ended in another state."}, "notes": ["The hull is built from a list of measured and predicted phases of these elements, in the same method. Most of those were relaxed by a learned potential and then loosely by DFT, which in a few left the potential's cell as it was.", "A label such as O1 counts that element's sites, in the structure's order.", "Our list of phases has no other structure of this formula, so none was compared.", "Sm is calculated as trivalent, with its 4f electrons held in the core, so their moment and levels are left out. Its PAW file is pslibrary's, regenerated with an added f projector that was set by agreement with VASP.", "Holding 4f in the core leaves false steps in formation energy from one lanthanide to the next. In our tests against measurement, and relative to La₂O₃, the sesquioxides in plain r²SCAN are bound too weakly by 0.4 eV for each Pr, 0.25 for Nd and 0.1 for Sm, and too strongly by up to 0.1 for Tb to Er and 0.2 for Tm. Gd's and Lu's, with 4f in the valence, are 0.15 and 0.2 too weak on that scale. The steps are smaller in alloys. The energy above the hull mostly cancels these steps. A frozen 4f shell overstates the lanthanides' contraction. In our r²SCAN tests against measured cells, insulators' volumes were typically 2% too large with Pr or Nd and 1 to 2% too small with Dy to Tm, against 0.5% too large with Y, La or Lu. Sm's empty 4f level may really lie below the conduction band, and narrow the gap.", "r²SCAN can choose the wrong magnetic order, or give one to a crystal that really has none."], "caution": "Some of these results are doubtful; see the notes after them.", "structure": {"cell": {"a": 5.469, "c": 23.32}, "sites": [["Sr", "8g", 0, 0.5, 0.0996], ["Sm", "4b", 0, 0.5, 0.25], ["Cu", "8f", 0, 0, 0.1795], ["Nb", "4c", 0, 0, 0], ["O", "8f", 0, 0, 0.0836], ["O", "8h", 0.1838, 0.6838, 0], ["O", "16l", 0.2476, 0.7476, 0.3146]], "relaxed_in": "r²SCAN", "before_relaxation": {"source": "a calculated one from the Materials Project", "space_group": "I4/mcm", "cell": {"a": 5.521, "c": 23.662}, "sites": [["Sr", "8g", 0, 0.5, 0.0997], ["Sm", "4b", 0, 0.5, 0.25], ["Cu", "8f", 0, 0, 0.1799], ["Nb", "4c", 0, 0, 0], ["O", "8f", 0, 0, 0.0838], ["O", "8h", 0.1806, 0.6806, 0], ["O", "16l", 0.2455, 0.7455, 0.314]]}}, "values": {"formation_energy_eV_per_atom": -2.61, "energy_above_hull_meV_per_atom": 0, "band_gap_eV": 0.55, "gap_is_direct": false, "least_direct_gap_eV": 0.97, "density_g_per_cm3": 6.42, "volume_Å3_per_atom": 12.45, "magnetic_order_without_4f_moments": "antiferromagnetic", "kind_of_order_is_decided_in_this_method": true, "net_moment_without_4f_moments_μB_per_formula_unit": 0.0, "dimensions_of_bonding": 3, "is_polar": false, "nearest_neighbours_Å": {"Cu–O": 1.94, "Nb–O": 1.95, "Sm–O": 2.44, "Sr–O": 2.72}, "neighbours": {"Sr": "10 O at 2.72 to 2.80 Å [2 more O at 3.37 Å]", "Sm": "8 O (4 at 2.44 and 4 at 2.47 Å) [SmO₈ cube]", "Cu": "5 O (4 at 1.94 and 1 at 2.24 Å) [CuO₅ square pyramid]", "Nb": "6 O (2 at 1.95 and 4 at 2.00 Å) [NbO₆ octahedron]", "O1": "1 Nb at 1.95 Å, 1 Cu at 2.24 Å (Nb–O–Cu 180°) and 4 Sr at 2.76 Å", "O2": "2 Nb at 2.00 Å (150° apart) and 2 Sr at 2.72 Å", "O3": "2 Cu at 1.94 Å (172° apart), 2 Sm at 2.44 and 2.47 Å and 2 Sr at 2.77 and 2.80 Å"}, "shortest_distances_of_other_pairs_Å": {"Sm–Cu": 3.19, "Cu–Cu": 3.29, "Sr–Cu": 3.31, "Sr–Sm": 3.51, "Sr–Nb": 3.59, "Sr–Sr": 3.87, "Sm–Sm": 3.87, "Nb–Nb": 3.87}, "lowest_mixture_of_other_formulas": [{"formula": "Sr5Nb4O15", "space_group": "P-3c1", "share_of_atoms": 0.429, "formation_energy_eV_per_atom": -3.215, "structure_is_from": "the Materials Project"}, {"formula": "Sm2CuO4", "space_group": "I4/mmm", "share_of_atoms": 0.25, "formation_energy_eV_per_atom": -2.899, "structure_is_from": "the Materials Project"}, {"formula": "SrCuO2", "space_group": "Cmcm", "share_of_atoms": 0.214, "formation_energy_eV_per_atom": -1.941, "structure_is_from": "the Materials Project"}, {"formula": "CuO", "space_group": "C2/c", "share_of_atoms": 0.107, "formation_energy_eV_per_atom": -0.771, "structure_is_from": "the Materials Project"}], "energy_above_that_mixture_meV_per_atom": -9}, "notes_on_the_results": {"notes": ["A learned potential took the relaxation's first steps, and DFT finished it. Its relaxation looked for no distortion of lower symmetry, except any that an order of spins or orbitals brings. A separate calculation of its harmonic phonons, in the same method, gave an imaginary mode. That may mean that the crystal would distort at 0 K, but in a metal or a magnet it can also be only an error of that calculation. These values are for the structure as given.", "Through its 10 O, Sr shares faces with 4 Sr, 1 Sm and 4 Cu, edges with 1 Sr and 4 Nb, and corners with 4 Sr and 4 Sm. Through its 8 O, Sm shares faces with 2 Sr, edges with 4 Sm and 8 Cu, and corners with 8 Sr. Through its 5 O, Cu shares faces with 4 Sr, edges with 4 Sm, and corners with 4 Cu (Cu–O–Cu 172°) and 1 Nb. Through its 6 O, Nb shares edges with 8 Sr, and corners with 2 Cu and 4 Nb (Nb–O–Nb 150°).", "The formation energy is relative to fcc Sr (ferromagnetic in r²SCAN, unlike the real metal; the moments lower that metal by about 8 meV per Sr atom), rhombohedral Sm, fcc Cu, bcc Nb and O₂ molecules.", "The relaxed crystal is itself among the listed phases, one from the Materials Project, and the Materials Project or the COD lists a sample in its space group.", "The band gap is indirect, from the zone-boundary point k = (0.5, 0, 0.5) to the zone-boundary point k = (0.5, 0.5, 0). The least direct gap lies at the zone-boundary point k = (0.5, 0.5, 0). Here k is in the reciprocal axes of the conventional cell.", "Without a U, the gap in r²SCAN of a compound with moments on an open d shell can be several times too narrow."]}, "run_times": {"relaxation_and_ground_state": ["The learned potential PET-OMat, first guess at the structure, which DFT may not use (28 atoms): 11 s on 4 vCPUs (AMD EPYC).", "Our DFT code, r²SCAN single point, 2 runs (28 atoms): 18 s (72 k-points, light settings) and 30 s (25 k-points, spin-polarised) on 4 vCPUs (AMD EPYC).", "Our DFT code, r²SCAN single point, 11 runs (spin-polarised): from 12 s (28 atoms, 72 k-points, light settings) to 31 s (56 atoms, 36 k-points, light settings) on 16 vCPUs (AMD EPYC), summing to 3.6 min.", "Our DFT code, r²SCAN relaxation, 2 runs (28 atoms, 147 k-points, spin-polarised): 37 s (6 steps) and 63 s (5 steps) on 16 vCPUs (AMD EPYC).", "Our DFT code, r²SCAN single point (28 atoms, 25 k-points, spin-polarised): 22 s on 4 vCPUs (AMD EPYC).", "Our DFT code, r²SCAN relaxation (28 atoms, 147 k-points, spin-polarised, 7 steps): 44 s on 16 vCPUs (AMD EPYC).", "Our DFT code, r²SCAN single point with band energies, 6 runs (28 atoms, 147 k-points, spin-polarised): from 23 s (bands at 15 k-points) to 51 s (bands at 81 k-points) on 16 vCPUs (AMD EPYC), summing to 3.1 min.", "Together these used 2.5 vCPU-hours."]}}